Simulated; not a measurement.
{"formula": "Pd3Ag2Ga8", "space_group": "P2/m", "property": "electric field gradients and quadrupole couplings", "method": {"name": "r²SCAN", "program": "dft", "known_error": "In our tests on 74 crystals, 83 quadrupole couplings of various elements lay typically 10% from the measured ones, and within 25% four times in five, though small ones can be far off."}, "notes": ["The gradients are for atoms at rest. Vzz is the tensor's principal value of largest size. A coupling is the size of eQVzz/h, for the isotope's tabulated quadrupole moment Q (Stone, IAEA, INDC(NDS)-0833, 2021). A site's number counts its element's sites in the structure's order."], "caution": "Some of these results are doubtful; see the notes after them.", "structure": {"cell": {"a": 7.447, "b": 4.259, "c": 7.626, "beta": 112.14}, "sites": [["Pd", "1a", 0, 0, 0], ["Pd", "2n", 0.2774, 0.5, 0.2207], ["Ag", "2m", 0.1887, 0, 0.6997], ["Ga", "2m", 0.1976, 0, 0.3657], ["Ga", "2m", 0.4072, 0, 0.1123], ["Ga", "2n", 0.1109, 0.5, 0.8577], ["Ga", "2n", 0.3588, 0.5, 0.6026]], "relaxed_in": "r²SCAN", "starting_structure": "a calculated one from the Alexandria database"}, "values": {"sites": {"Pd1": {"Vzz_1e21_V_per_m2": null}, "Pd2": {"Vzz_1e21_V_per_m2": null}, "Ag": {"Vzz_1e21_V_per_m2": 3.59, "asymmetry": 0.03}, "Ga1": {"Vzz_1e21_V_per_m2": 6.76, "asymmetry": 0.27, "Vzz_axis": "towards a neighbouring Ag", "isotope": "69Ga", "quadrupole_coupling_size_MHz": 27.9, "highest_NQR_line_MHz": 14.1}, "Ga2": {"Vzz_1e21_V_per_m2": 6.66, "asymmetry": 0.73, "Vzz_axis": "at 76° to its shortest bond (to Ga)", "isotope": "69Ga", "quadrupole_coupling_size_MHz": 27.5, "highest_NQR_line_MHz": 14.9}, "Ga3": {"Vzz_1e21_V_per_m2": 5.57, "asymmetry": 0.11, "Vzz_axis": "at 51° to its shortest bond (to Pd)", "isotope": "69Ga", "quadrupole_coupling_size_MHz": 23.0, "highest_NQR_line_MHz": 11.5}, "Ga4": {"Vzz_1e21_V_per_m2": -3.46, "asymmetry": 0.02, "Vzz_axis": "at 22° to its shortest bond (to Pd)", "isotope": "69Ga", "quadrupole_coupling_size_MHz": 14.3, "highest_NQR_line_MHz": 7.14}}}, "ground_state": {"method": "r²SCAN", "program": "dft", "energy_above_hull_meV_per_atom": 80, "magnetic_order": "none"}, "notes_on_the_results": {"notes": ["In 10²¹ V/m², Vzz comes out as −0.79 (asymmetry 0.91) at Pd1 and +0.42 (asymmetry 0.98) at Pd2. That isn't given as a value, since it changes much with the k-points.", "By Löwdin's projections, Ga1's p orbital along the axis of Vzz holds 0.63 electrons, and the two across it 0.76 each on average; Ga2's p orbital along the axis of Vzz holds 0.63 electrons, and the two across it 0.71 each on average; Ga3's p orbital along the axis of Vzz holds 0.59 electrons, and the two across it 0.76 each on average. These counts move charge from anions to cations, so they compare only between sites with like neighbours, and to about 0.03 electron. In our tests an imbalance of under 0.2 electron followed the gradient poorly.", "At Ag, a coarser mesh of k-points may change the gradient by up to a quarter, or by 0.04 × 10²¹ V/m² where it is small.", "Where the asymmetry is near 1, Vzz's sign and axis say little."]}, "run_times": {"this_property": ["r²SCAN single point with electric field gradients, 2 runs (13 atoms): 22 s (384 k-points) and 53 s (840 k-points) on 16 vCPUs (Intel Xeon).", "r²SCAN single point (13 atoms, 384 k-points): 20 s on 16 vCPUs (Intel Xeon).", "Together these used 25 vCPU-minutes."]}}